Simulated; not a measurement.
{"formula": "BaInAsO", "space_group": "Pmc2_1", "property": "piezoelectric response", "method": {"name": "r²SCAN+rVV10, from the Berry phases and stresses of strained cells, the Born charges and the vibrations at Γ, at 0 K, with the response to a field in r²SCAN", "program": "dft", "known_error": "In our tests of r²SCAN on three crystals like wurtzite, d₃₃ was 2 to 20% from the measured one, and a soft crystal's coefficients, or those whose electrons' and atoms' parts largely cancel, can be much further off."}, "notes": ["The coefficients are the independent ones of one domain, in Voigt's notation, with x along a and y in the plane of a and b. e is for a held strain, and d for a free crystal. Both change sign in the inverted crystal.", "The remaining notes are on the crystal's structure and ground state.", "The gap of an oxide of Zn, Cd, In or tetravalent Sn in r²SCAN+rVV10 is often half the real one."], "values": {"largest_longitudinal_e_C_per_m2": null, "largest_longitudinal_d_pC_per_N": null, "largest_shear_d_pC_per_N": null, "size_of_hydrostatic_d_pC_per_N": null, "largest_longitudinal_g_mV_m_per_N": null, "largest_thickness_coupling_k2_percent": null, "largest_shear_thickness_coupling_k2_percent": null, "largest_clamped_film_e31f_C_per_m2": null, "largest_harvesting_figure_GPa": null, "e_C_per_m2": null, "d_pC_per_N": null}, "structure": {"cell": {"a": 4.425, "b": 7.638, "c": 6.574}, "sites": [["Ba", "2a", 0, 0.237, 0], ["In", "2b", 0.5, 0.3653, 0.4239], ["As", "2a", 0, 0.1992, 0.5032], ["O", "2b", 0.5, 0.3933, 0.0884]], "relaxed_in": "r²SCAN+rVV10", "starting_structure": "a calculated one from the Open Quantum Materials Database"}, "ground_state": {"method": "r²SCAN+rVV10", "program": "dft", "energy_above_hull_meV_per_atom": 83, "magnetic_order": "none"}, "notes_on_the_results": {"notes": ["No reliable coefficients were found. With the atoms free, the lowest eigenvalue of the elastic constants, which counts a shear's constant twice, is −18.5 GPa, and still −13.9 GPa with the vibrations and strains stiffened by their likely error, so in this method the structure is mechanically unstable. The lowest eigenvalue belongs to the strain ε₆, with x along a and y in the plane of a and b. What the strained cells gave in r²SCAN+rVV10 follows. Those numbers are for a cell that is held in this shape, and don't count as results. Elastic constants, with the atoms free and no field: C₁₁ = 90.9, C₁₂ = 47.0, C₁₃ = 11.8, C₂₂ = 64.6, C₂₃ = 24.8, C₃₃ = 106, C₄₄ = 16.9, C₅₅ = 8.4 and C₆₆ = −9.3 GPa. Piezoelectric stress coefficients, with x along a and y in the plane of a and b: e₁₅ = 0.27, e₂₄ = 0.10, e₃₁ = 0.04, e₃₂ = 0.35 and e₃₃ = 0.08 C/m²."]}, "run_times": {"this_property": ["r²SCAN+rVV10 finite-difference Γ-point phonons with their ground state (8 atoms, 108 k-points): 1.7 min on 16 vCPUs (Intel Xeon).", "r²SCAN DFPT permittivity and Born charges with their ground state (8 atoms, 108 k-points, 500-point k-mesh for the density and further k-points of its own for the field's response): 63 s on 16 vCPUs (Intel Xeon).", "r²SCAN+rVV10 single point with Berry-phase polarisation, 7 runs (8 atoms, 200 k-points): 29 to 41 s each on 4 vCPUs (Intel Xeon), summing to 4.0 min.", "Together these used 60 vCPU-minutes."]}}